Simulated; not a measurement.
{"formula": "BaAgSeF", "space_group": "P4/nmm", "property": "point defect", "of": {"defect": "Ba on Ag's site"}, "method": {"name": "r²SCAN supercell at one k-point, searched from several starting structures in PBEsol, relaxed in VASP, given its energies by single points in our DFT code, corrected for its size, and set against HSE06's band edges", "program": "VASP 6.6.1 for the supercells' structures, with our DFT code for their energies, our DFT code for the band edges and the permittivity, and pydefect 0.10.1 for the correction", "known_error": "This sort of defect wasn't checked systematically, but donors' levels deeper than 0.1 eV were 0.4 eV from measured ones on average, and anion vacancies' 0.6 eV; formation energies were 0.5 eV off for Schottky and Frenkel pairs, nearly all in halides, and a like calculation of neutral oxygen vacancies was 0.8 eV off. All those tests but the oxygen vacancies' had VASP's energies for the supercells, and not our DFT code's. The cells weren't relaxed again in our DFT code, which would usually change the energies only slightly."}, "notes": ["Charges from +1 to −3 were calculated, in a supercell of 48 atoms whose images lie 9.7 Å apart. There, at one mean-value k-point, away from Γ, VASP relaxed 18 defect structures with PBEsol, and then, with r²SCAN, the best at each charge that the defect held. A relaxation stops, often at its first step in the second functional, once it is predicted to gain under 4 meV more in the first or 8 meV in the second, and that gain is counted. One that runs out of steps may have up to 50 meV left. The size correction (after Kumagai and Oba) uses a static permittivity of 12.7 to 14.8 by axis.", "F₂ is taken as no richer than at 1000 K and 1 bar, and all else is at 0 K.", "The remaining notes are on the crystal's structure and ground state.", "r²SCAN puts Cu's and Ag's filled d levels too high, so such a compound's gap is typically 0.6 to 1.1 eV too narrow, and can close."], "caution": "Some of these results are doubtful; see the notes after them.", "structure": {"origin_choice": 2, "cell": {"a": 4.354, "c": 9.489}, "sites": [["Ag", "2a", 0.75, 0.25, 0], ["Ba", "2c", 0.25, 0.25, 0.3411], ["Se", "2c", 0.25, 0.25, 0.8185], ["F", "2b", 0.75, 0.25, 0.5]], "relaxed_in": "r²SCAN", "starting_structure": "a calculated one from the Materials Project"}, "values": {"host_band_gap_eV": 2.27, "stable_charges": [1, -1], "further_charges_may_be_stable": true, "transition_levels": [{"charges": "+1/-1", "above_valence_band_eV": 2.22, "below_conduction_band_eV": 0.05}], "formation_energy_with_fermi_level_at_valence_band_top_eV": {"+1": 1.31, "-1": 5.75, "-2": 8.52}, "formation_energy_with_fermi_level_in_mid_gap_eV": 2.44, "growth_for_these_energies": {"favours_the_defect": "most", "chemical_potentials_from_elements_at_0_K_eV": {"Ba": -3.86, "Ag": 0.0}, "in_equilibrium_with": ["elemental Ag", "solid BaF₂ from the Materials Project", "solid BaSe from the Materials Project"]}, "opposite_growth": {"chemical_potentials_from_elements_at_0_K_eV": {"Ba": -5.25, "Ag": -0.18}, "in_equilibrium_with": ["solid BaF₂ from the Materials Project", "solid AgSe₂ (structure by analogy)", "solid Ag₂Se from the Materials Project"], "adds_to_formation_energy_eV": 1.21}}, "ground_state": {"method": "r²SCAN", "program": "our DFT code", "energy_above_hull_meV_per_atom": 0, "magnetic_order": "none"}, "notes_on_the_results": {"notes": ["Aligned by the mean electrostatic potential, HSE06's valence-band top lies 0.39 eV below r²SCAN's, and its conduction-band bottom 0.17 eV above r²SCAN's, whose gap is 1.71 eV with the supercell's settings. Unless it is said below, a deep level stays put while those edges move, so its depth changes by that edge's shift.", "The formation energies and levels are from single points in our DFT code with r²SCAN, at the same k-point, on the structures that VASP relaxed: the perfect cell's and the defect's at charges of +1, 0, −1, −2 and −3. The elements' energies are our DFT code's too, as the chemical potentials are. The structures, the spins, the orbitals that decide which states count and the trapped electron's binding are VASP's. So are r²SCAN's own gap and band edges above.", "The level (+1/−1) is where those two charges cross, but the charge 0 may be stable between them, since the search for a trapped electron found only one that has at most a quarter of its orbital on any one atom, and whose depth this method can't give. Such a carrier can still be a small polaron that one atom shares with its neighbours. By r²SCAN or r²SCAN+rVV10, with the self-interaction taken out, most that we examined had over two thirds of their orbital on seven atoms. The charge of −1 may not be stable at all, since the state at a charge of 0 may lie lower.", "At a charge of +1, it has 4 Se at 2.99 to 3.03 Å and 4 Ag at 3.32 to 3.51 Å, where Ag had 4 Se at 2.78 Å and 4 Ag at 3.08 Å. At a charge of −1, it has 4 Se at 2.99 to 3.13 Å and 5 Ag at 3.19 to 3.57 Å, where Ag had 4 Se at 2.78 Å and 4 Ag at 3.08 Å, and lies 0.5 Å off the site, and one Se atom has moved 1.0 Å away from the defect's site.", "These further numbers aren't settled. A state at a charge of 0 isn't counted, since a carrier might trap itself more deeply. If it is counted, then by r²SCAN's own states, at +1, 0, −1, −2 and −3, (+1/0) lies 0.00 eV inside the conduction band. At a charge of 0 the search for a trapped electron found one that is bound by 0.31 eV, but only 22% of it lies on its leading atom. The distortion that traps the electron costs 0.72 eV, so that its light would peak at 1.24 eV.", "With the Fermi level at the valence-band top, the formation energy is 11.47 eV at a charge of −3. By these runs that charge is never stable, and in a larger cell the defect may not keep it.", "At a charge of −2, where it isn't stable, the last carriers may be the band's own, which only so small a cell holds near the defect. The level (+1/−1) lies so near the conduction-band bottom that the charge −1 may not be stable. This Ba has its usual valence at a charge of +1, so at −1 the last electrons may be trapped on the host's atoms beside it. Only the nearest neighbours are listed, so longer bonds may be left out."]}, "run_times": {"this_property": ["Our DFT code, r²SCAN single point (8 atoms, 64 k-points): 11 s on 4 vCPUs (AMD EPYC).", "Our DFT code, HSE06 single point (8 atoms, 64 k-points): 13 s on 16 vCPUs (AMD EPYC).", "Our DFT code, r²SCAN single point with band energies (8 atoms, 147 k-points, bands at 4 k-points): 11 s on 4 vCPUs (AMD EPYC).", "Our DFT code, r²SCAN DFPT Γ-point phonons, permittivity and Born charges with their ground state (8 atoms, 72 k-points, further k-points of its own for the field's response): 31 s on 16 vCPUs (AMD EPYC).", "pydefect, finite-size charge corrections, 28 runs: 2 to 4 s each on 4 vCPUs (AMD EPYC), summing to 80 s.", "Our DFT code, r²SCAN single point, 6 runs (48 atoms, 1 k-point): from 15 s to 1.8 min (spin-polarised) on 4 vCPUs (Intel Xeon), summing to 5.9 min.", "Its runs, timed or not, include those on the perfect crystal, and any on an element, but not those behind its hull of competing phases."]}}